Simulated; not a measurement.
{"formula": "Cs2Gd6N2Te7", "space_group": "C2/m", "property": "magnetic ordering temperature, exchange couplings and magnons", "method": {"name": "r²SCAN+rVV10 fit to collinear orders' energies, with a classical Monte Carlo", "program": "The DFT code and UppASD 6.0.2", "known_error": "Our tests had too few crystals with such spins to give its error."}, "notes": ["These values belong to the calculated collinear order, which may well not be the real one, and another order would have others.", "The couplings are from the energies of collinear orders, with the relaxed crystal held. 20 runs were made, in cells of up to 34 atoms. The k-meshes have 12 to 20 points.", "The magnons are from linear spin-wave theory without anisotropy.", "The Curie–Weiss temperature is much rougher than an ordering temperature, and can have the wrong sign where couplings compete.", "A coupling's neighbours are the number of such pairs that an atom of its first site has, on average.", "With the same couplings, quantum spins S would have mean-field and Curie–Weiss temperatures (S + 1)/S times as large as these classical ones.", "The model leaves out the spins' dipolar energy, which matters where they order at a few kelvin.", "An element's sites are numbered as they come in the structure.", "The values leave out spin–orbit coupling.", "The remaining notes are on the crystal's structure and ground state.", "Without spin–orbit coupling, a narrow gap in r²SCAN+rVV10 of a compound of Sb, Te, Hg or Tl can be too wide as well as too narrow.", "With spin–orbit coupling a gap in r²SCAN+rVV10 is usually too narrow, so it needn't be nearer the real one than the gap without.", "r²SCAN+rVV10 can choose the wrong magnetic order, or give one to a crystal that really has none."], "caution": "Some of these results are doubtful; see the notes after them.", "structure": {"cell": {"a": 23.981, "b": 4.238, "c": 11.444, "beta": 103.71}, "sites": [["Cs", "4i", 0.0663, 0, 0.6974], ["Gd", "4i", 0.1648, 0, 0.391], ["Gd", "4i", 0.2158, 0, 0.13], ["Gd", "4i", 0.4098, 0, 0.8629], ["N", "4i", 0.1377, 0, 0.1956], ["Te", "2a", 0, 0, 0], ["Te", "4i", 0.2405, 0, 0.6623], ["Te", "4i", 0.3367, 0, 0.0584], ["Te", "4i", 0.4254, 0, 0.5952]], "relaxed_in": "r²SCAN+rVV10", "starting_structure": "a calculated one from the Open Quantum Materials Database"}, "values": {"neel_temperature_K": 5.4, "mean_field_temperature_K": 9.2, "curie_weiss_temperature_K": -7.4, "model_keeps_the_order": true, "magnon_bandwidth_meV": 0.95, "fastest_magnon_speed_km_per_s": 0.22, "slowest_magnon_speed_km_per_s": 0.18, "mean_spins_with_what_they_induce_μB": {"Gd1": 7.0, "Gd2": 7.0, "Gd3": 7.0}, "chief_couplings": [{"pair": "Gd1–Gd3", "distance_Å": 3.7, "neighbours": 2, "spins": "parallel", "J_meV": 0.09}, {"pair": "Gd2–Gd3", "distance_Å": 3.7, "neighbours": 2, "spins": "parallel", "J_meV": 0.06}, {"pair": "Gd2–Gd3", "distance_Å": 6.14, "neighbours": 1, "spins": "opposed", "J_meV": -0.56}, {"pair": "Gd1–Gd1", "distance_Å": 4.24, "neighbours": 2, "spins": "parallel", "J_meV": 0.38}, {"pair": "Gd1–Gd1", "distance_Å": 4.75, "neighbours": 2, "spins": "opposed", "J_meV": -0.59}, {"pair": "Gd3–Gd3", "distance_Å": 4.24, "neighbours": 2, "spins": "parallel", "J_meV": -0.42}, {"pair": "Gd3–Gd3", "distance_Å": 4.7, "neighbours": 1, "spins": "opposed", "J_meV": -0.94}, {"pair": "Gd3–Gd3", "distance_Å": 6.33, "neighbours": 2, "spins": "opposed", "J_meV": -0.88}, {"pair": "Gd2–Gd2", "distance_Å": 4.28, "neighbours": 2, "spins": "opposed", "J_meV": -0.12}, {"pair": "Gd1–Gd2", "distance_Å": 5.94, "neighbours": 2, "spins": "opposed", "J_meV": -0.24}]}, "ground_state": {"method": "r²SCAN+rVV10", "program": "dft", "energy_above_hull_meV_per_atom": 0, "magnetic_order": "antiferromagnetic", "kind_of_order_is_decided_in_this_method": false}, "notes_on_the_results": {"notes": ["They are fitted to E = −Σ J e·e over pairs of unit vectors, so a positive J favours parallel spins. There are 15 couplings, out to 7.5 Å, which take in those of longer bonds. Of the couplings, 5 are too small to tell from none, and taken as none. The fit has no separate term for 3 bonds within that reach. The fit misses the energies by 0.04 meV per spin, where those energies span 2.1 meV per spin. So large a misfit could hide weak couplings that matter, so the results are rough.", "All of one atom's couplings add up to: Gd1 +2.58, Gd2 +1.39, Gd3 +2.70 meV. In such a sum each counts as positive where it favours this order. In the model, parallel spins lie 2.1 meV per spin above this order, with the structure held.", "In the model this order is stable against every small turn, so no spiral, canting or other order lies lower.", "The remaining notes are on the crystal's structure and ground state.", "The magnetic order is undecided, since the lowest states are too close to rank with confidence.", "The gap depends on the order: in r²SCAN+rVV10 and on the same k-points, another state, with a net moment of 14.0 μB per formula unit, has a gap that is 0.11 eV narrower."]}, "run_times": {"this_property": ["r²SCAN+rVV10 single point, 20 runs (spin-polarised): from 12 s (17 atoms, 20 k-points) to 57 s (34 atoms, 12 k-points) on 16 vCPUs, summing to 9.6 min.", "UppASD, classical Heisenberg Monte Carlo temperature scan with the model's ground state and spin waves (6 spins and 25 couplings per cell, supercells of some thousands of spins): 23 s on 16 vCPUs (AMD EPYC).", "Together these used 2.7 vCPU-hours."]}}